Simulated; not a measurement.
{"material": "amorphous SiO₂/largely crystalline HfO₂ with an oxide layer of 50% Ce and 50% Nb", "family": "dipole layers between amorphous silica and largely crystalline hafnia", "design": {"dopant": "Nb", "codopant": "Ce", "share": 50}, "added_cations_1e14_per_cm2": {"Ce": 3.63, "Nb": 3.63}, "method": "Learned potentials made this structure. NEP89 quenched the two films, and PET-MAD relaxed them, and then, with every mass set to 25 u, melted the middle of the stack at 5000 K, held it at 3200 K for 4.5 ps, cooled it to 1400 K in 9 ps and then to 100 K, and relaxed it. r²SCAN at 500 eV (PAW, Γ point, dipole correction) then relaxed it for up to 12 steps, towards 0.12 eV/Å. Atoms tagged 0 stayed where the potentials put them, and those tagged 2 moved as one body. The undoped stacks' and crystalline oxides' values were calculated beforehand in the DFT code, with the same PAW files. A threshold shift is the vacuum step of a blank, which is the same stack with a layer of HfO₂, less this stack's.", "check_against_measurements": "This method missed its check: for six elements, differences between mean shifts were 0.32 V off, where 0.25 was allowed and predicting no change gives 0.44. That supports a large change's direction, and not its size. The other quantities are unchecked. No measured shift was compared for Ce. No measured shift was compared for Nb.", "limits": "There is no silicon channel, gate metal or fixed charge, and the layer was put at the interface by hand. The potentials have no explicit long-range electrostatics. PET-MAD's energies favour large dipoles more than r²SCAN's do, so it probably exaggerates differences between layers. The slab's free faces can set its gap. The melt's height is fixed by an assumed volume for each oxide, which the added thickness mostly repeats.", "note": "This is one small glass. Its step scatters from glass to glass by 0.6 to 1.2 V, depending on the layer, so only the mean of many is a prediction. A state's shares are as the DFT code divides it among the atoms, and another division would give other shares.", "zero_of_the_shifts": "The blank only adds HfO₂ to HfO₂, which should shift nothing, yet its vacuum step lies 0.26 ± 0.05 V from that of the stack with no layer, for an unknown cause. So the zero of these shifts is unsure by about that much, and those from the blank were mostly more negative than the measured ones.", "threshold_shift_of_all_cells_V": {"mean": -0.477, "standard_error": 0.052, "cells": 123, "mean_from_the_stack_with_no_layer": -0.204}, "r2SCAN": {"vacuum_step_hafnia_less_silica_eV": -1.446, "slab_gap_eV": 1.056, "highest_filled_state_shares": {"O": 0.95, "Si": 0.0, "Hf": 0.05, "Ce": 0.0, "Nb": 0.0}, "lowest_empty_state_shares": {"O": 0.05, "Si": 0.0, "Hf": 0.0, "Ce": 0.95, "Nb": 0.0}, "threshold_shift_V": 0.344, "largest_force_left_eV_per_angstrom": 0.068, "dopants": {"Ce": {"effective_coordination_number": 4.78, "oxygen_bond_angstrom": 2.21, "share_of_its_oxygens_on_Si": 0.7, "share_of_its_oxygens_on_Hf": 0.35}, "Nb": {"effective_coordination_number": 4.76, "oxygen_bond_angstrom": 1.918, "share_of_its_oxygens_on_Si": 0.35, "share_of_its_oxygens_on_Hf": 0.6}}, "Si_O_Si_bridges": 37, "oxygens_on_one_Si": 23, "O_O_bonds": 0}, "structure_from_the_learned_potentials": {"cell_angstrom": [10.5, 10.5, 30.0], "elements": "O Si O Si O O Si Si O Si O Si O O O O Si O O O O Si Si O O O Si O O O O O Si O O O O Si O O O O Si O O Si Si Si O O O Si O O Si O O O O O O Si Si O O O O O Si Si Si Si O O O O O Hf O Hf O Hf O O O O Hf O O O Hf O O O Hf Hf O O O O O Hf O O O Hf O O O O O Hf Hf Hf Hf Hf Hf O O Hf O O O O Hf Hf O Hf O O Hf O Hf O O O O Hf Hf Hf O O O O O O Ce O Ce O O Nb O Ce O O O O Nb O O O O O O Ce O O Nb Nb", "tags": "11000111100000111010100001100110101010001001010000001100100111111111110012121112111122121221121111122122122212211212212221221212222211112212121111111111111111111111111111", "positions_angstrom": [[7.113, 5.045, 14.059], [7.384, 3.622, 10.952], [5.775, 4.204, 5.7], [0.482, 7.724, 6.343], [7.397, 4.171, 7.71], [2.655, 3.536, 10.021], [6.886, 10.238, 11.75], [3.94, 6.692, 11.759], [8.86, 6.341, 12.299], [7.151, 4.893, 6.263], [1.87, 5.605, 8.578], [2.647, 4.184, 8.589], [4.549, 8.046, 6.601], [10.038, 4.964, 7.574], [6.979, 2.565, 9.793], [6.992, 5.06, 10.335], [6.42, 6.492, 9.947], [0.224, 9.252, 5.798], [7.623, 7.58, 9.768], [6.677, 8.81, 7.714], [6.705, 8.841, 12.526], [1.114, 0.074, 6.251], [10.056, 5.0, 5.943], [2.691, 8.866, 8.504], [0.391, 0.531, 7.619], [8.788, 3.128, 17.288], [2.907, 3.643, 11.597], [0.072, 7.45, 7.918], [1.223, 1.496, 5.47], [10.348, 6.227, 10.164], [5.74, 9.94, 16.744], [8.544, 4.627, 5.439], [2.685, 9.126, 10.115], [0.797, 4.043, 5.463], [3.622, 2.22, 11.897], [3.434, 2.932, 5.754], [6.845, 10.056, 10.114], [5.918, 7.465, 7.232], [4.088, 4.281, 7.853], [10.306, 6.548, 5.461], [3.676, 5.078, 11.766], [8.363, 1.619, 7.804], [0.286, 5.98, 8.599], [8.69, 0.676, 15.699], [2.669, 10.062, 6.304], [10.048, 7.161, 11.518], [9.507, 0.617, 8.427], [7.537, 9.067, 9.059], [5.611, 6.534, 8.524], [2.092, 7.518, 6.291], [8.942, 9.605, 8.531], [4.738, 3.371, 6.657], [8.965, 3.62, 11.293], [9.895, 1.141, 9.916], [7.131, 2.637, 8.194], [1.788, 3.089, 7.716], [0.435, 9.806, 14.851], [5.706, 2.26, 7.427], [6.842, 6.506, 6.295], [9.619, 8.695, 11.412], [3.774, 10.274, 10.534], [6.967, 3.457, 13.852], [4.069, 10.206, 16.944], [3.006, 7.671, 10.83], [1.508, 3.769, 12.4], [3.084, 10.4, 13.065], [5.6, 0.619, 12.183], [1.277, 9.723, 10.64], [4.007, 0.632, 11.914], [9.41, 9.665, 15.484], [1.808, 2.898, 6.079], [3.081, 8.616, 6.939], [8.976, 10.433, 20.861], [2.035, 8.986, 24.557], [2.592, 6.156, 18.355], [5.536, 8.984, 24.553], [1.208, 2.602, 19.529], [0.334, 1.134, 20.411], [10.405, 4.45, 15.072], [3.786, 2.586, 24.119], [1.931, 5.533, 20.844], [3.816, 6.433, 20.305], [8.555, 2.905, 14.054], [2.921, 10.32, 15.786], [3.788, 4.056, 22.728], [7.288, 4.055, 22.738], [6.971, 7.038, 20.378], [2.044, 6.543, 24.502], [3.863, 4.264, 19.592], [0.285, 4.059, 22.741], [7.285, 2.582, 24.124], [6.061, 2.636, 14.926], [5.621, 0.233, 20.84], [9.035, 6.542, 24.509], [2.025, 4.208, 18.805], [8.904, 4.019, 19.23], [5.657, 5.447, 20.912], [8.623, 8.637, 14.539], [0.782, 6.908, 12.59], [2.039, 3.734, 24.549], [7.29, 1.33, 22.538], [1.867, 0.905, 14.392], [3.794, 6.584, 22.543], [0.278, 1.333, 22.543], [2.754, 8.126, 19.901], [5.538, 5.173, 23.026], [0.283, 9.304, 22.744], [7.289, 6.582, 22.547], [8.948, 7.807, 20.468], [3.784, 9.304, 22.737], [9.034, 3.733, 24.557], [0.1, 6.493, 20.397], [3.837, 9.776, 20.367], [3.787, 7.835, 24.13], [2.062, 7.88, 17.817], [0.285, 7.838, 24.137], [9.036, 5.174, 23.033], [4.534, 1.457, 16.914], [5.537, 1.29, 24.489], [7.286, 7.834, 24.133], [3.785, 1.329, 22.538], [7.511, 5.451, 18.991], [7.288, 9.302, 22.739], [5.537, 6.54, 24.503], [5.889, 7.916, 17.327], [0.284, 2.586, 24.127], [5.213, 8.081, 20.676], [5.537, 10.418, 23.02], [0.288, 6.585, 22.552], [9.034, 8.985, 24.561], [2.034, 10.421, 23.026], [5.533, 3.732, 24.55], [7.382, 1.201, 20.404], [2.652, 3.64, 16.996], [7.289, 8.317, 18.73], [9.137, 5.22, 20.937], [2.034, 1.294, 24.494], [9.034, 10.422, 23.027], [5.696, 4.475, 18.842], [2.039, 5.175, 23.027], [5.457, 6.88, 11.198], [9.032, 1.291, 24.5], [3.138, 2.502, 14.531], [1.558, 7.371, 15.938], [0.09, 5.058, 18.84], [0.268, 7.848, 18.834], [2.006, 8.061, 14.114], [6.561, 3.233, 12.294], [7.187, 7.229, 13.747], [7.799, 0.348, 18.582], [3.61, 10.361, 18.522], [4.103, 3.017, 16.027], [9.105, 2.433, 20.406], [10.105, 4.501, 12.813], [3.907, 8.437, 17.052], [0.04, 10.473, 18.83], [0.533, 1.029, 12.76], [9.299, 9.028, 17.004], [9.201, 9.156, 18.911], [0.693, 1.885, 15.748], [6.486, 7.122, 15.739], [8.342, 0.396, 12.07], [3.824, 7.212, 13.297], [5.395, 4.144, 16.934], [2.045, 0.071, 20.948], [6.973, 1.38, 16.918], [6.804, 2.787, 19.193], [5.215, 6.52, 18.655], [10.172, 0.077, 11.446], [9.695, 2.878, 15.64]]}, "structure_after_r2SCAN": {"cell_angstrom": [10.5, 10.5, 30.0], "elements": "O Si O Si O O Si Si O Si O Si O O O O Si O O O O Si Si O O O Si O O O O O Si O O O O Si O O O O Si O O Si Si Si O O O Si O O Si O O O O O O Si Si O O O O O Si Si Si Si O O O O O Hf O Hf O Hf O O O O Hf O O O Hf O O O Hf Hf O O O O O Hf O O O Hf O O O O O Hf Hf Hf Hf Hf Hf O O Hf O O O O Hf Hf O Hf O O Hf O Hf O O O O Hf Hf Hf O O O O O O Ce O Ce O O Nb O Ce O O O O Nb O O O O O O Ce O O Nb Nb", "tags": "11000111100000111010100001100110101010001001010000001100100111111111110012121112111122121221121111122122122212211212212221221212222211112212121111111111111111111111111111", "positions_angstrom": [[7.541, 4.939, 14.06], [7.431, 3.621, 10.939], [5.775, 4.204, 5.7], [0.482, 7.724, 6.343], [7.397, 4.171, 7.71], [2.616, 3.526, 10.018], [6.952, 10.23, 11.762], [3.994, 6.647, 11.725], [8.931, 6.356, 12.277], [7.151, 4.893, 6.263], [1.87, 5.605, 8.578], [2.647, 4.184, 8.589], [4.549, 8.046, 6.601], [10.038, 4.964, 7.574], [6.984, 2.567, 9.796], [7.022, 5.061, 10.339], [6.45, 6.487, 9.928], [0.224, 9.252, 5.798], [7.647, 7.577, 9.757], [6.677, 8.81, 7.714], [6.754, 8.843, 12.547], [1.114, 0.074, 6.251], [10.056, 5.0, 5.943], [2.691, 8.866, 8.504], [0.391, 0.531, 7.619], [8.949, 3.026, 17.231], [2.937, 3.612, 11.579], [0.072, 7.45, 7.918], [1.223, 1.496, 5.47], [10.357, 6.216, 10.156], [5.907, 9.904, 16.7], [8.544, 4.627, 5.439], [2.743, 9.116, 10.108], [0.797, 4.043, 5.463], [3.647, 2.17, 11.83], [3.434, 2.932, 5.754], [6.871, 10.051, 10.13], [5.918, 7.465, 7.232], [4.088, 4.281, 7.853], [10.306, 6.548, 5.461], [3.76, 5.031, 11.706], [8.363, 1.619, 7.804], [0.286, 5.98, 8.599], [8.898, 0.636, 15.653], [2.669, 10.062, 6.304], [10.114, 7.161, 11.49], [9.507, 0.617, 8.427], [7.537, 9.067, 9.059], [5.611, 6.534, 8.524], [2.092, 7.518, 6.291], [8.942, 9.605, 8.531], [4.738, 3.371, 6.657], [9.017, 3.626, 11.256], [9.935, 1.13, 9.915], [7.131, 2.637, 8.194], [1.788, 3.089, 7.716], [0.627, 9.773, 14.816], [5.706, 2.26, 7.427], [6.842, 6.506, 6.295], [9.709, 8.699, 11.415], [3.881, 10.226, 10.495], [7.221, 3.378, 13.84], [4.243, 10.218, 16.927], [3.046, 7.66, 10.846], [1.587, 3.767, 12.448], [3.2, 10.332, 13.021], [5.676, 0.636, 12.187], [1.367, 9.73, 10.684], [4.094, 0.599, 11.864], [9.605, 9.621, 15.446], [1.808, 2.898, 6.079], [3.081, 8.616, 6.939], [9.142, 10.36, 20.771], [2.207, 8.923, 24.48], [2.756, 6.074, 18.229], [5.707, 8.921, 24.476], [1.316, 2.568, 19.461], [0.499, 1.066, 20.336], [10.498, 4.359, 15.037], [3.958, 2.524, 24.042], [2.1, 5.483, 20.755], [3.993, 6.382, 20.23], [8.772, 2.728, 13.944], [3.12, 10.377, 15.755], [3.96, 3.993, 22.652], [7.46, 3.992, 22.66], [7.152, 6.962, 20.304], [2.216, 6.48, 24.425], [4.035, 4.216, 19.544], [0.457, 3.996, 22.664], [7.457, 2.519, 24.047], [6.333, 2.586, 14.953], [5.804, 0.159, 20.779], [9.207, 6.479, 24.432], [2.199, 4.158, 18.774], [9.112, 3.961, 19.152], [5.842, 5.375, 20.824], [8.804, 8.611, 14.489], [0.855, 6.87, 12.542], [2.211, 3.672, 24.472], [7.462, 1.267, 22.461], [2.07, 0.928, 14.357], [3.966, 6.522, 22.466], [0.45, 1.27, 22.466], [2.967, 8.081, 19.761], [5.71, 5.111, 22.948], [0.455, 9.242, 22.667], [7.46, 6.52, 22.47], [9.116, 7.756, 20.401], [3.956, 9.242, 22.66], [9.206, 3.671, 24.48], [0.266, 6.442, 20.336], [4.012, 9.732, 20.306], [3.959, 7.773, 24.053], [2.206, 7.789, 17.718], [0.457, 7.775, 24.06], [9.208, 5.112, 22.956], [4.766, 1.471, 16.869], [5.709, 1.228, 24.412], [7.458, 7.772, 24.056], [3.956, 1.267, 22.461], [7.679, 5.345, 18.916], [7.46, 9.239, 22.662], [5.709, 6.478, 24.426], [6.007, 7.863, 17.279], [0.456, 2.524, 24.05], [5.41, 8.015, 20.593], [5.708, 10.355, 22.943], [0.46, 6.522, 22.475], [9.206, 8.923, 24.484], [2.206, 10.359, 22.949], [5.705, 3.67, 24.473], [7.535, 1.138, 20.327], [2.8, 3.524, 16.97], [7.48, 8.201, 18.62], [9.301, 5.165, 20.861], [2.206, 1.232, 24.417], [9.206, 10.359, 22.95], [5.858, 4.399, 18.772], [2.211, 5.112, 22.95], [5.504, 6.882, 11.188], [9.204, 1.229, 24.423], [3.364, 2.497, 14.466], [1.744, 7.37, 15.808], [0.263, 5.025, 18.77], [0.449, 7.801, 18.79], [2.09, 8.079, 13.96], [6.66, 3.234, 12.319], [7.342, 7.205, 13.715], [7.953, 0.246, 18.518], [3.847, 10.434, 18.505], [4.278, 3.028, 15.994], [9.24, 2.364, 20.317], [10.126, 4.487, 12.823], [4.037, 8.464, 17.061], [0.213, 10.419, 18.752], [0.646, 1.016, 12.77], [9.503, 8.964, 16.945], [9.37, 9.102, 18.864], [0.899, 1.842, 15.743], [6.51, 7.071, 15.655], [8.411, 0.381, 12.077], [3.881, 7.118, 13.278], [5.532, 4.202, 16.833], [2.198, 0.001, 20.867], [7.132, 1.308, 16.869], [6.893, 2.649, 19.054], [5.369, 6.447, 18.575], [10.247, 0.093, 11.453], [9.852, 2.746, 15.591]]}, "run_times": ["melt and quench of 2 cells with the learned potential PET-MAD, 64 runs (170 atoms): 2,594 to 6,460 s each on 4 vCPUs (AMD EPYC, Intel Xeon).", "r²SCAN relaxation, 128 runs (170 atoms): 470 to 13,228 s each on 16 vCPUs (AMD EPYC, Intel Xeon).", "HSE06 single point, 4 runs (170 atoms): 803 to 1,091 s each on 16 vCPUs (AMD EPYC)."]}